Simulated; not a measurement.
{"material": "amorphous SiO₂/largely crystalline HfO₂ with an oxide layer of 75% Ti and 25% Ge", "family": "dipole layers between amorphous silica and largely crystalline hafnia", "design": {"dopant": "Ti", "codopant": "Ge", "share": 25}, "added_cations_1e14_per_cm2": {"Ge": 1.81, "Ti": 5.44}, "method": "Learned potentials made this structure. NEP89 quenched the two films, and PET-MAD relaxed them, and then, with every mass set to 25 u, melted the middle of the stack at 5000 K, held it at 3200 K for 4.5 ps, cooled it to 1400 K in 9 ps and then to 100 K, and relaxed it. r²SCAN at 500 eV (PAW, Γ point, dipole correction) then relaxed it for up to 12 steps, towards 0.12 eV/Å. Atoms tagged 0 stayed where the potentials put them, and those tagged 2 moved as one body. The undoped stacks' and crystalline oxides' values were calculated beforehand in the DFT code, with the same PAW files. A threshold shift is the vacuum step of a blank, which is the same stack with a layer of HfO₂, less this stack's.", "check_against_measurements": "This method missed its check: for six elements, differences between mean shifts were 0.32 V off, where 0.25 was allowed and predicting no change gives 0.44. That supports a large change's direction, and not its size. The other quantities are unchecked. No measured shift was compared for Ge. Measured with Ti alone, in other stacks: about +0.25 V for 1 nm of its oxide (Maeng et al., Applied Physics Letters 96, 082905, 2010).", "limits": "There is no silicon channel, gate metal or fixed charge, and the layer was put at the interface by hand. The potentials have no explicit long-range electrostatics. PET-MAD's energies favour large dipoles more than r²SCAN's do, so it probably exaggerates differences between layers. The slab's free faces can set its gap. The melt's height is fixed by an assumed volume for each oxide, which the added thickness mostly repeats.", "note": "This is one small glass. Its step scatters from glass to glass by 0.6 to 1.2 V, depending on the layer, so only the mean of many is a prediction. A state's shares are as the DFT code divides it among the atoms, and another division would give other shares.", "zero_of_the_shifts": "The blank only adds HfO₂ to HfO₂, which should shift nothing, yet its vacuum step lies 0.26 ± 0.05 V from that of the stack with no layer, for an unknown cause. So the zero of these shifts is unsure by about that much, and those from the blank were mostly more negative than the measured ones. This layer's mean shift is negative from the blank and positive from the stack with no layer, so the calculation doesn't show which way it moves a threshold.", "threshold_shift_of_all_cells_V": {"mean": -0.078, "standard_error": 0.054, "cells": 124, "mean_from_the_stack_with_no_layer": 0.187}, "r2SCAN": {"vacuum_step_hafnia_less_silica_eV": -1.176, "slab_gap_eV": 3.074, "highest_filled_state_shares": {"O": 0.95, "Si": 0.0, "Hf": 0.05, "Ti": 0.0, "Ge": 0.0}, "lowest_empty_state_shares": {"O": 0.19, "Si": 0.0, "Hf": 0.03, "Ti": 0.78, "Ge": 0.01}, "threshold_shift_V": 0.169, "largest_force_left_eV_per_angstrom": 0.085, "dopants": {"Ge": {"effective_coordination_number": 3.99, "oxygen_bond_angstrom": 1.758, "share_of_its_oxygens_on_Si": 0.38, "share_of_its_oxygens_on_Hf": 0.38}, "Ti": {"effective_coordination_number": 4.17, "oxygen_bond_angstrom": 1.866, "share_of_its_oxygens_on_Si": 0.29, "share_of_its_oxygens_on_Hf": 0.48}}, "Si_O_Si_bridges": 42, "oxygens_on_one_Si": 12, "O_O_bonds": 0}, "structure_from_the_learned_potentials": {"cell_angstrom": [10.5, 10.5, 29.0], "elements": "O Si O Si O O O O O O Si O Si O O O O Si O Si O O O Si O O Si O O O O Si Si Si O O Si O Si O O O O O O O Si Si Si O Si O Si Si O Si O O O O Si O Si Si O O O O O O Si O O Hf O O Hf Hf Hf Hf O Hf O O Hf O Hf Hf Hf Hf O Hf O O O Hf O O Hf Hf O O O O O O O O O O O Hf Hf O O O O O Hf O Hf Hf O Hf Hf O O O Hf O O O O O O O Hf O O O O O O O Ti O Ti O O Ti Ti O O Ti O Ti O Ge O O O O Ge O O O O O", "tags": "011100111010010010100100011001100000111000110001110100000111101111111011211212222112122221111221122112222122121211212221211211122221121111121211111111111111111111111111", "positions_angstrom": [[3.092, 1.121, 7.621], [0.899, 8.828, 12.07], [4.993, 5.414, 10.193], [7.094, 9.53, 11.019], [2.183, 6.984, 5.83], [3.866, 6.94, 7.871], [1.77, 2.386, 9.474], [0.791, 8.266, 10.535], [4.286, 0.368, 10.732], [9.058, 6.115, 8.539], [2.757, 0.034, 11.085], [5.565, 9.463, 7.463], [1.804, 0.98, 8.587], [2.646, 6.171, 9.906], [3.583, 2.873, 5.807], [0.832, 9.074, 6.469], [9.492, 3.859, 10.098], [8.568, 6.41, 7.029], [2.035, 10.296, 9.641], [7.041, 9.083, 8.025], [3.903, 4.361, 8.104], [0.57, 7.734, 13.184], [1.005, 6.893, 8.142], [4.42, 4.039, 6.59], [9.868, 6.897, 6.14], [6.381, 8.747, 12.249], [5.382, 1.488, 11.095], [9.535, 0.22, 5.46], [8.294, 2.97, 8.09], [0.954, 3.64, 11.751], [2.476, 9.302, 12.072], [8.001, 0.454, 5.993], [0.483, 0.132, 6.195], [3.167, 1.306, 6.016], [6.786, 10.088, 5.255], [8.024, 4.979, 6.406], [4.089, 3.412, 12.88], [6.951, 3.91, 11.695], [8.151, 3.36, 12.657], [7.524, 7.674, 7.271], [7.779, 2.079, 5.815], [0.487, 0.898, 7.642], [6.888, 8.826, 9.596], [9.257, 4.515, 15.598], [7.997, 10.326, 7.522], [5.934, 3.531, 6.797], [3.774, 6.914, 6.226], [8.608, 4.454, 8.929], [2.051, 2.749, 11.035], [2.121, 1.329, 11.803], [7.532, 3.424, 6.738], [2.86, 3.29, 13.888], [3.947, 5.738, 8.977], [5.308, 9.598, 5.866], [4.627, 8.132, 5.515], [0.841, 7.464, 6.618], [4.285, 0.281, 5.448], [5.515, 2.701, 10.03], [6.721, 0.618, 11.026], [0.098, 10.151, 12.787], [10.246, 4.577, 11.34], [4.343, 5.45, 5.762], [1.174, 6.861, 9.775], [6.079, 4.205, 10.34], [9.226, 4.594, 12.607], [10.224, 5.641, 17.8], [3.454, 3.514, 11.374], [5.048, 4.642, 13.323], [0.218, 5.949, 10.714], [1.712, 0.873, 5.384], [10.474, 5.35, 16.207], [7.576, 2.949, 14.14], [3.789, 3.033, 21.738], [6.538, 8.281, 18.464], [4.916, 2.501, 15.372], [8.99, 8.28, 23.692], [0.799, 0.654, 16.966], [10.287, 3.029, 23.321], [2.375, 8.281, 22.22], [5.039, 3.029, 23.322], [6.51, 10.029, 21.93], [6.74, 1.252, 18.341], [5.927, 7.286, 14.663], [9.039, 6.528, 21.735], [9.23, 9.75, 19.651], [8.99, 1.282, 23.692], [10.286, 6.528, 23.32], [10.288, 10.028, 23.321], [7.624, 1.279, 22.217], [1.386, 4.535, 18.539], [5.119, 8.365, 19.817], [4.113, 2.949, 19.616], [7.641, 0.216, 13.694], [9.039, 10.028, 21.735], [3.741, 8.282, 23.696], [6.62, 4.768, 18.233], [8.4, 8.392, 14.535], [3.74, 4.786, 23.696], [2.374, 4.782, 22.221], [3.851, 6.655, 19.668], [10.273, 8.102, 19.469], [0.931, 4.779, 23.743], [3.74, 1.282, 23.695], [8.99, 4.781, 23.693], [1.262, 6.531, 21.932], [7.758, 9.886, 18.192], [9.04, 3.029, 21.734], [6.183, 8.278, 23.741], [5.234, 1.066, 19.707], [6.512, 3.029, 21.932], [0.398, 2.809, 18.473], [5.038, 10.028, 23.322], [3.052, 3.187, 15.853], [7.779, 8.183, 20.125], [6.182, 1.279, 23.743], [7.658, 6.6, 18.163], [1.261, 3.029, 21.933], [1.261, 10.031, 21.932], [7.625, 4.779, 22.217], [8.073, 1.362, 19.962], [2.374, 1.28, 22.221], [9.249, 6.455, 19.554], [5.185, 10.005, 17.644], [7.624, 8.28, 22.217], [3.725, 10.07, 19.611], [2.677, 4.782, 20.119], [7.143, 1.443, 16.256], [3.789, 10.03, 21.737], [5.038, 6.528, 23.321], [6.51, 6.529, 21.93], [3.79, 6.532, 21.737], [7.875, 4.674, 19.967], [10.498, 0.306, 18.687], [0.932, 8.28, 23.745], [2.661, 8.309, 20.134], [2.754, 1.338, 20.105], [9.318, 3.124, 19.629], [5.134, 4.984, 19.586], [10.454, 4.813, 20.064], [0.932, 1.278, 23.745], [2.543, 6.382, 18.021], [6.182, 4.778, 23.743], [3.388, 8.377, 15.896], [6.535, 4.796, 16.169], [6.182, 1.442, 14.695], [5.632, 2.956, 18.202], [5.588, 5.518, 14.854], [5.054, 6.905, 17.711], [9.948, 1.848, 15.97], [6.691, 8.897, 14.051], [3.8, 10.093, 16.413], [2.614, 1.203, 15.966], [0.187, 6.786, 15.553], [8.54, 2.874, 15.958], [5.397, 10.216, 14.878], [10.221, 8.311, 14.733], [3.039, 3.332, 17.947], [8.99, 0.343, 12.537], [2.622, 10.111, 17.841], [0.332, 9.629, 15.827], [8.145, 3.138, 17.89], [5.104, 2.046, 12.658], [3.587, 6.841, 16.689], [8.974, 2.039, 12.125], [3.858, 5.442, 15.656], [8.683, 9.646, 11.276], [1.34, 4.43, 16.292], [7.089, 4.81, 9.263]]}, "structure_after_r2SCAN": {"cell_angstrom": [10.5, 10.5, 29.0], "elements": "O Si O Si O O O O O O Si O Si O O O O Si O Si O O O Si O O Si O O O O Si Si Si O O Si O Si O O O O O O O Si Si Si O Si O Si Si O Si O O O O Si O Si Si O O O O O O Si O O Hf O O Hf Hf Hf Hf O Hf O O Hf O Hf Hf Hf Hf O Hf O O O Hf O O Hf Hf O O O O O O O O O O O Hf Hf O O O O O Hf O Hf Hf O Hf Hf O O O Hf O O O O O O O Hf O O O O O O O Ti O Ti O O Ti Ti O O Ti O Ti O Ge O O O O Ge O O O O O", "tags": "011100111010010010100100011001100000111000110001110100000111101111111011211212222112122221111221122112222122121211212221211211122221121111121211111111111111111111111111", "positions_angstrom": [[3.092, 1.121, 7.621], [1.056, 8.73, 12.106], [5.006, 5.369, 10.182], [7.2, 9.462, 11.002], [2.183, 6.984, 5.83], [3.866, 6.94, 7.871], [1.791, 2.377, 9.478], [0.873, 8.23, 10.564], [4.289, 0.38, 10.639], [9.058, 6.115, 8.539], [2.783, 0.018, 11.042], [5.565, 9.463, 7.463], [1.804, 0.98, 8.587], [2.646, 6.128, 9.906], [3.583, 2.873, 5.807], [0.832, 9.074, 6.469], [9.569, 3.833, 10.054], [8.568, 6.41, 7.029], [2.02, 10.276, 9.621], [7.041, 9.083, 8.025], [3.903, 4.361, 8.104], [0.847, 7.611, 13.221], [1.005, 6.893, 8.142], [4.42, 4.039, 6.59], [9.868, 6.897, 6.14], [6.571, 8.602, 12.227], [5.436, 1.428, 11.045], [9.535, 0.22, 5.46], [8.294, 2.97, 8.09], [1.05, 3.678, 11.731], [2.6, 9.281, 12.044], [8.001, 0.454, 5.993], [0.483, 0.132, 6.195], [3.167, 1.306, 6.016], [6.786, 10.088, 5.255], [8.024, 4.979, 6.406], [4.185, 3.276, 12.875], [7.02, 3.789, 11.675], [8.239, 3.238, 12.614], [7.524, 7.674, 7.271], [7.779, 2.079, 5.815], [0.487, 0.898, 7.642], [6.916, 8.78, 9.584], [9.473, 4.278, 15.562], [7.997, 10.326, 7.522], [5.934, 3.531, 6.797], [3.774, 6.914, 6.226], [8.637, 4.447, 8.928], [2.103, 2.718, 11.037], [2.112, 1.284, 11.787], [7.532, 3.424, 6.738], [2.967, 3.12, 13.884], [3.947, 5.738, 8.977], [5.308, 9.598, 5.866], [4.627, 8.132, 5.515], [0.841, 7.464, 6.618], [4.285, 0.281, 5.448], [5.586, 2.655, 9.994], [6.75, 0.524, 11.022], [0.176, 9.978, 12.828], [10.294, 4.549, 11.315], [4.343, 5.45, 5.762], [1.184, 6.834, 9.773], [6.112, 4.164, 10.347], [9.275, 4.505, 12.58], [10.421, 5.381, 17.776], [3.539, 3.413, 11.375], [5.16, 4.494, 13.308], [0.199, 5.952, 10.708], [1.712, 0.873, 5.384], [10.676, 5.134, 16.18], [7.712, 2.782, 14.102], [4.063, 2.746, 21.705], [6.763, 8.006, 18.433], [5.098, 2.33, 15.316], [9.263, 7.992, 23.659], [1.012, 0.469, 16.973], [10.56, 2.741, 23.288], [2.649, 7.994, 22.187], [5.312, 2.742, 23.289], [6.784, 9.742, 21.897], [6.966, 0.975, 18.314], [6.134, 7.095, 14.645], [9.312, 6.241, 21.702], [9.458, 9.467, 19.613], [9.263, 0.994, 23.659], [10.56, 6.241, 23.287], [10.561, 9.741, 23.288], [7.897, 0.992, 22.184], [1.614, 4.28, 18.505], [5.381, 8.085, 19.812], [4.347, 2.682, 19.579], [7.79, 0.078, 13.649], [9.312, 9.741, 21.702], [4.014, 7.995, 23.663], [6.874, 4.478, 18.196], [8.597, 8.256, 14.499], [4.014, 4.498, 23.664], [2.648, 4.495, 22.188], [4.097, 6.384, 19.632], [10.506, 7.829, 19.402], [1.204, 4.492, 23.71], [4.014, 0.995, 23.662], [9.264, 4.493, 23.66], [1.535, 6.244, 21.899], [7.972, 9.613, 18.154], [9.314, 2.742, 21.701], [6.457, 7.991, 23.708], [5.49, 0.784, 19.684], [6.785, 2.741, 21.899], [0.634, 2.535, 18.394], [5.311, 9.741, 23.289], [3.26, 2.972, 15.831], [8.032, 7.897, 20.089], [6.456, 0.992, 23.71], [7.866, 6.324, 18.139], [1.534, 2.742, 21.9], [1.535, 9.744, 21.899], [7.898, 4.492, 22.184], [8.316, 1.09, 19.924], [2.647, 0.993, 22.188], [9.478, 6.188, 19.521], [5.376, 9.741, 17.616], [7.897, 7.992, 22.184], [3.977, 9.795, 19.577], [2.932, 4.493, 20.082], [7.325, 1.225, 16.213], [4.063, 9.743, 21.704], [5.311, 6.241, 23.288], [6.784, 6.241, 21.897], [4.063, 6.245, 21.704], [8.131, 4.383, 19.932], [10.717, 0.056, 18.683], [1.206, 7.992, 23.712], [2.918, 8.037, 20.091], [3.009, 1.06, 20.07], [9.564, 2.84, 19.586], [5.389, 4.737, 19.522], [10.702, 4.524, 20.023], [1.206, 0.991, 23.712], [2.755, 6.12, 18.0], [6.456, 4.491, 23.71], [3.55, 8.153, 15.867], [6.732, 4.583, 16.142], [6.368, 1.25, 14.659], [5.867, 2.677, 18.181], [5.781, 5.327, 14.831], [5.24, 6.712, 17.664], [10.138, 1.606, 15.927], [6.873, 8.718, 14.03], [3.982, 9.863, 16.392], [2.816, 0.983, 15.949], [0.336, 6.587, 15.546], [8.744, 2.644, 15.915], [5.599, 10.016, 14.847], [10.412, 8.139, 14.74], [3.267, 3.075, 17.915], [9.124, 0.244, 12.498], [2.832, 9.888, 17.825], [0.539, 9.43, 15.851], [8.388, 2.875, 17.842], [5.185, 1.924, 12.623], [3.77, 6.622, 16.661], [9.102, 1.94, 12.076], [4.061, 5.225, 15.641], [8.794, 9.636, 11.173], [1.551, 4.232, 16.265], [7.136, 4.812, 9.313]]}, "run_times": ["melt and quench of 2 cells with the learned potential PET-MAD, 64 runs (168 atoms): 2,078 to 5,121 s each on 4 vCPUs (AMD EPYC, Intel Xeon).", "r²SCAN relaxation, 128 runs (168 atoms): 101 to 669 s each on 16 vCPUs (AMD EPYC, Intel Xeon).", "HSE06 single point, 4 runs (168 atoms): 376 to 597 s each on 16 vCPUs (AMD EPYC)."]}